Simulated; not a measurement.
{"formula": "Mo2Ni5Pt5", "space_group": "C2/m", "property": "orbital make-up of the electronic states", "method": {"name": "r²SCAN, with Löwdin's projections of the states", "program": "our DFT code", "known_error": "In our tests on 61 crystals, our DFT code and VASP agreed within 0.05 eV on a centre and 1 point on a share nine times in ten, but another choice of orbitals often changes a share by 10 to 60% of itself, and typically moves a centre by 0.1 eV, or by 0.3 for an early metal's d and 0.7 for a metal's p."}, "notes": ["Our DFT code projects the states on free atoms' orbitals, made orthogonal by Löwdin's method, and our own script averages over energy, so counts and shares are approximate.", "A shell's centre is the mean energy of the middle 80% of its filled states, over all its element's atoms, and its marks are the means around their 10% and 90% points. Its count includes its share of the bonds, so a formally empty shell has one too.", "Energies are from the Fermi level, and states are counted down to −12 eV, or −17 for Mo 4d. A shell may have gaps between its marks, so its centre is a mean and needn't be a level. Weight in a distant band can pull a mark far out, and the centre too.", "Densities of states are of both spins, and are converged to about 5%, except beside narrow peaks and in dips. Those at the Fermi level are averaged over about 0.1 eV, so beside a steep edge they take in its tail.", "The rest of the states lies in shells that aren't named, such as most elements' outer s, or in no orbital, as between the atoms. Most metals' empty p shells aren't projected on, so their neighbours' counts and shares take in part of that weight.", "These states are calculated without spin–orbit coupling, which would split Pt 5d."], "caution": "The crystal's structure or ground state is in some doubt; see the notes after the results.", "values": {"filled_shells": {"Mo 4d": {"electrons_per_atom": 5.2, "centre_eV": -3.63, "lower_mark_eV": -6.5, "upper_mark_eV": -0.8}, "Ni 3d": {"electrons_per_atom": 8.8, "centre_eV": -1.8, "lower_mark_eV": -3.9, "upper_mark_eV": -0.5}, "Pt 5d": {"electrons_per_atom": 8.9, "centre_eV": -4.23, "lower_mark_eV": -6.4, "upper_mark_eV": -1.3}}, "states_at_the_fermi_level_per_eV_per_atom": 0.85, "mean_states_per_eV_per_atom_in_ranges_from_the_fermi_level": {"−1.5 to 0 eV": 1.44, "−0.3 to 0 eV": 1.01, "0 to 0.3 eV": 0.82, "0 to 1.5 eV": 0.89}, "shares_at_the_fermi_level_percent": {"Ni 3d": 46, "Pt 5d": 24, "Mo 4d": 22, "the rest": 8}, "states_at_the_fermi_level_per_eV_per_atom_of_its_element": {"Mo 4d": 1.14, "Ni 3d": 0.93, "Pt 5d": 0.48}}, "structure": {"cell": {"a": 11.204, "b": 3.729, "c": 8.505, "beta": 115.48}, "sites": [["Mo", "4i", 0.0867, 0, 0.7504], ["Ni", "2a", 0, 0, 0], ["Ni", "4i", 0.1664, 0, 0.5048], ["Ni", "4i", 0.2609, 0, 0.2616], ["Pt", "2d", 0, 0.5, 0.5], ["Pt", "4i", 0.3362, 0, 0.0014], ["Pt", "4i", 0.4106, 0, 0.7436]], "relaxed_in": "r²SCAN", "starting_structure": "a calculated one from the Alexandria database"}, "ground_state": {"method": "r²SCAN", "program": "our DFT code", "energy_above_hull_meV_per_atom": 75, "magnetic_order": "antiferromagnetic", "kind_of_order_is_decided_in_this_method": false}, "notes_on_the_results": {"notes": ["Within 1.5 eV of the Fermi level the density of states, per eV and atom and averaged over about 0.1 eV, is highest (1.92) at the lower end of that range. Within 1.5 eV of the Fermi level it is lowest (0.47) at the upper end of that range.", "The remaining notes are on the crystal's structure and ground state.", "The magnetic order is undecided, since the lowest states are too close to rank with confidence. DFT often gives a metal weak moments that the real one lacks, so this one's may not be real."]}, "run_times": {"this_property": ["Our DFT code, r²SCAN single point with density of states (24 atoms, 10×10×10 k-mesh, 19×19×19 k-mesh for the density of states, spin-polarised): 51 min on 32 vCPUs (Intel Xeon)."]}}